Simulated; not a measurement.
{"formula": "RbNaTiO3", "space_group": "C2/c", "property": "surface energy and band edges", "of": {"face": "(0 1 0)", "termination": "Rb, with O at 0.61 Å beneath it as cut"}, "method": {"name": "r²SCAN on a slab, with HSE06 for the band edges that are marked so", "program": "dft", "known_error": "In our tests on ten faces, ionisation energies were on average 0.4 eV off in HSE06 and 0.8 in r²SCAN, and up to 1.1 and 1.7 too low (MgO), and seven faces' affinities 0.3 and 0.4 eV off on average, and up to 0.9 and 1.2; the surface energy is untested."}, "notes": ["The cut isn't flat, but goes round some atoms.", "The cut breaks 24.6 Rb–O (2.95 to 3.26 Å) and 6.1 Na–O (2.33 Å) bonds per nm², besides 12.3 Rb–O (3.44 Å) contacts, for the two new faces together.", "The slab is bare and stoichiometric. A learned potential (PET-OMat) chose its cut and starting positions, from which r²SCAN relaxed it, with its middle held. A reconstruction may have been missed.", "The remaining notes are on the crystal's structure and ground state.", "In a wide-gap oxide of Ti, V, Nb, Ta, Mo or W, the gap in r²SCAN is typically 0 to 15% below the measured edge of absorption, by our tests."], "values": {"surface_energy_J_per_m2": 0.62, "ionisation_energy_eV": 3.54, "electron_affinity_eV": -0.53, "ionisation_energy_hse06_eV": 4.29, "electron_affinity_hse06_eV": -1.02, "tensile_surface_stress_averaged_over_directions_N_per_m": 0.3, "outer_atoms_move_out_from_slab_middle_A": {"Rb": -0.15}}, "structure": {"cell": {"a": 5.879, "b": 10.965, "c": 5.54, "beta": 92.3}, "sites": [["Rb", "4e", 0, 0.2326, 0.25], ["Na", "4e", 0, 0.9244, 0.25], ["Ti", "4e", 0, 0.5517, 0.25], ["O", "4e", 0, 0.7118, 0.25], ["O", "8f", 0.2146, 0.4924, 0.4985]], "relaxed_in": "r²SCAN", "starting_structure": "a calculated one from the Materials Project", "slab": {"atoms": 36, "thickness_A": 16.4, "surface_cell": {"a": 5.54, "b": 5.88, "gamma": 92.3}}}, "ground_state": {"method": "r²SCAN", "program": "dft", "energy_above_hull_meV_per_atom": 0, "magnetic_order": "none"}, "notes_on_the_results": {"notes": ["The slab's lowest empty level lies 0.9 eV below the crystal's conduction band. It isn't counted as a state of the face, since it is bound by under 0.7 eV, if at all, and so probably spreads into the vacuum.", "Another cut of this face gives 0.67 J/m²."]}, "run_times": {"this_property": ["The learned potential PET-OMat, first guess at the structure, which DFT may not use (12 atoms): 11 s on 4 vCPUs (AMD EPYC).", "The learned potential PET-OMat, screening and relaxations of candidate slabs, 4 runs (at most 128 atoms): from 66 s (1 face) to 9.1 min (14 faces) on 16 vCPUs (AMD EPYC), summing to 13 min.", "r²SCAN relaxation in a fixed cell, 8 runs (cell with vacuum): from 10 s (24 atoms, 9 k-points, 5 steps) to 47 s (108 atoms, 6 k-points, 4 steps) on 16 vCPUs (AMD EPYC), summing to 3.6 min.", "r²SCAN single point, 8 runs (cell with vacuum): from 11 s (36 atoms, 16 k-points) to 43 s (108 atoms, 6 k-points) on 16 vCPUs (AMD EPYC), summing to 3.3 min.", "r²SCAN single point, 7 runs: from 8 s (12 atoms, 72 k-points) to 27 s (24 atoms, 16 k-points, cell with vacuum) on 4 vCPUs (AMD EPYC), summing to 2.0 min.", "r²SCAN single point with band energies, 4 runs (cell with vacuum): from 29 s (36 atoms, 16 k-points, bands at 38 k-points) to 82 s (108 atoms, 6 k-points, bands at 14 k-points) on 16 vCPUs (AMD EPYC), summing to 3.8 min.", "r²SCAN single point with band energies, 2 runs (12 atoms, bands at 1 k-point): 7 s (32 k-points) and 7 s (45 k-points) on 4 vCPUs (AMD EPYC).", "HSE06 single point with band energies (12 atoms, 32 k-points, bands at 1 k-point): 9 s on 16 vCPUs (AMD EPYC).", "HSE06 single point, 4 runs (cell with vacuum): from 20 s (24 atoms, 9 k-points) to 2.0 min (72 atoms, 4 k-points) on 16 vCPUs (AMD EPYC), summing to 4.8 min.", "Together these used 7.9 vCPU-hours.", "These runs were for 4 cuts of its faces together."]}}